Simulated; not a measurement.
{"formula": "Ni2IrPdAl4", "space_group": "R-3m", "property": "orbital make-up of the electronic states", "method": {"name": "r²SCAN, with Löwdin's projections of the states", "program": "our DFT code", "known_error": "In our tests on 61 crystals, our DFT code and VASP agreed within 0.05 eV on a centre and 1 point on a share nine times in ten, but another choice of orbitals often changes a share by 10 to 60% of itself, and typically moves a centre by 0.1 eV, or by 0.3 for an early metal's d and 0.7 for a metal's p."}, "notes": ["Our DFT code projects the states on free atoms' orbitals, made orthogonal by Löwdin's method, and our own script averages over energy, so counts and shares are approximate.", "A shell's centre is the mean energy of the middle 80% of its filled states, over all its element's atoms, and its marks are the means around their 10% and 90% points. Its count includes its share of the bonds, so a formally empty shell has one too.", "Energies are from the Fermi level, and states are counted down to −12 eV, or −17 for Al 3p. A shell may have gaps between its marks, so its centre is a mean and needn't be a level. Weight in a distant band can pull a mark far out, and the centre too.", "Densities of states are of both spins, and are converged to about 5%, except beside narrow peaks and in dips. Those at the Fermi level are averaged over about 0.1 eV, so beside a steep edge they take in its tail.", "The rest of the states lies in shells that aren't named, such as most elements' outer s, or in no orbital, as between the atoms. Most metals' empty p shells aren't projected on, so their neighbours' counts and shares take in part of that weight.", "These states are calculated without spin–orbit coupling, which would split Ir 5d."], "structure": {"cell": {"a": 4.176, "c": 20.508}, "sites": [["Ni", "6c", 0, 0, 0.2528], ["Ir", "3a", 0, 0, 0], ["Pd", "3b", 0, 0, 0.5], ["Al", "6c", 0, 0, 0.1245], ["Al", "6c", 0, 0, 0.3745]], "relaxed_in": "r²SCAN", "starting_structure": "a calculated one from the Alexandria database"}, "values": {"filled_shells": {"Ni 3d": {"electrons_per_atom": 9.0, "centre_eV": -2.21, "lower_mark_eV": -3.9, "upper_mark_eV": -1.1}, "Ir 5d": {"electrons_per_atom": 8.3, "centre_eV": -3.75, "lower_mark_eV": -6.2, "upper_mark_eV": -1.5}, "Pd 4d": {"electrons_per_atom": 9.4, "centre_eV": -4.48, "lower_mark_eV": -6.3, "upper_mark_eV": -2.3}, "Al 3p": {"electrons_per_atom": 2.3, "centre_eV": -4.69, "lower_mark_eV": -8.5, "upper_mark_eV": -1.2}}, "states_at_the_fermi_level_per_eV_per_atom": 0.32, "mean_states_per_eV_per_atom_in_ranges_from_the_fermi_level": {"−1.5 to 0 eV": 0.41, "−0.3 to 0 eV": 0.35, "0 to 0.3 eV": 0.28, "0 to 1.5 eV": 0.29}, "shares_at_the_fermi_level_percent": {"Ni 3d": 37, "Al 3p": 27, "Ir 5d": 17, "Pd 4d": 5, "the rest": 14}, "states_at_the_fermi_level_per_eV_per_atom_of_its_element": {"Ni 3d": 0.48, "Ir 5d": 0.44, "Pd 4d": 0.14, "Al 3p": 0.18}}, "ground_state": {"method": "r²SCAN", "program": "our DFT code", "energy_above_hull_meV_per_atom": 37, "magnetic_order": "none"}, "notes_on_the_results": {"notes": ["Within 1.5 eV of the Fermi level the density of states, per eV and atom and averaged over about 0.1 eV, is highest (0.79) at −0.45 eV. It stays above half of that from −0.83 to −0.23 eV. Within 1.5 eV of the Fermi level it is lowest (0.20) at the upper end of that range."]}, "run_times": {"this_property": ["Our DFT code, r²SCAN single point with density of states (8 atoms, 10×10×10 k-mesh, 18×18×18 k-mesh for the density of states): 20 s on 16 vCPUs (AMD EPYC)."]}}